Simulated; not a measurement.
{"series": "Single impacts of Ar at 25 eV on TiN(111), with a full layer of F in the places of the next N, along the normal", "what_changes": "the aim", "about": "These values are gathered from the members' own records, and the series may have further members that aren't given here. A pair of members is compared in the methods that have both. The methods disagree on it if two put it in opposite orders, each by more than any stated margin, and it's otherwise too close to tell if one is within that margin. Signs are counted likewise. A percentage is null where the mean size is within the margin. Agreement between methods doesn't show that they're right.", "quantities": [{"quantity": "the projectile's greatest depth beneath the host's highest atom, in Å", "methods_and_checks": ["Each value is from one trajectory of a neutral atom into a slab at rest, by Born–Oppenheimer dynamics in VASP in the functional that is named. It hasn't been checked against measurements."], "members": [{"member": "a point 0.1 Å from the highest Ti atom", "note": "The run in r²SCAN was stopped early, at 162 fs. Its own record lists a doubt.", "r²SCAN": -1.42}, {"member": "point 1 of an evenly scattered sequence", "note": "Its own record lists a doubt.", "r²SCAN": -1.49}]}, {"quantity": "the greatest kinetic energy of any of the slab's atoms, in eV", "methods_and_checks": ["Each value is from one trajectory of a neutral atom into a slab at rest, by Born–Oppenheimer dynamics in VASP in the functional that is named. It hasn't been checked against measurements."], "members": [{"member": "a point 0.1 Å from the highest Ti atom", "note": "The run in r²SCAN was stopped early, at 162 fs. Its own record lists a doubt.", "r²SCAN": 10.5}, {"member": "point 1 of an evenly scattered sequence", "note": "Its own record lists a doubt.", "r²SCAN": 7.69}]}, {"quantity": "the potential energy at the step with the greatest force on the projectile, in eV", "methods_and_checks": ["Single points in VASP on structures from one r²SCAN trajectory for each member, counted from the slab at rest and the projectile far away. All the methods share those structures, and what an impact leaves is partly chance, so their agreement doesn't make a jump between members a trend. No such energy has been checked against a measurement."], "members": [{"member": "a point 0.1 Å from the highest Ti atom", "note": "The run in r²SCAN was stopped early, at 162 fs. Its own record lists a doubt.", "r²SCAN": 14.14, "r²SCAN+rVV10": 13.91, "PBEsol": 13.22, "RPBE": 15.1}, {"member": "point 1 of an evenly scattered sequence", "note": "Its own record lists a doubt.", "r²SCAN": 15.01, "r²SCAN+rVV10": 14.76, "PBEsol": 13.98, "RPBE": 16.03}], "agreement": {"margin": 0.2, "all methods": {"on_each_member's_sign": {"agree": 2, "disagree": 0}, "on_each_pair's_order": {"agree": 1, "disagree": 0}}, "r²SCAN+rVV10 against r²SCAN": {"on_each_member's_sign": {"agree": 2, "disagree": 0}, "on_each_pair's_order": {"agree": 1, "disagree": 0}, "mean_difference": -0.24, "mean_absolute_difference_as_percent_of_the_mean_size": 1.6, "mean_absolute_difference_in_changes_between_members_as_percent_of_their_mean_size": 2.3}, "PBEsol against r²SCAN": {"on_each_member's_sign": {"agree": 2, "disagree": 0}, "on_each_pair's_order": {"agree": 1, "disagree": 0}, "mean_difference": -0.975, "mean_absolute_difference_as_percent_of_the_mean_size": 6.7, "mean_absolute_difference_in_changes_between_members_as_percent_of_their_mean_size": 12.6}, "RPBE against r²SCAN": {"on_each_member's_sign": {"agree": 2, "disagree": 0}, "on_each_pair's_order": {"agree": 1, "disagree": 0}, "mean_difference": 0.99, "mean_absolute_difference_as_percent_of_the_mean_size": 6.8, "mean_absolute_difference_in_changes_between_members_as_percent_of_their_mean_size": 6.9}}}]}